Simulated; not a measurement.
{"formula": "Rb3Li2NpCl9", "space_group": "P-3m1", "property": "band gap", "method": {"name": "HSE06, without phonons or spin–orbit coupling", "program": "dft", "known_error": "We have no test on such magnets, and in our tests on four magnetic dioxides of actinides HSE06 missed the measured gap by 0.3 eV on average."}, "notes": ["The least direct gap is taken within one spin.", "Spin–orbit coupling, which is left out, splits a partly filled f shell, and may change this gap markedly.", "The remaining notes are on the crystal's structure and ground state.", "A partly filled 5f shell has several states in r²SCAN, and a calculation can end in one that is up to 0.1 eV per atom above the lowest, with another gap and another ranking of the magnetic orders.", "The ground state's moments on neptunium are the spins alone, without the orbital moments that spin–orbit coupling brings. The real moments on neptunium, and their order, may be quite different, or they may vanish.", "r²SCAN puts the filled 5f levels of neptunium too high and the empty ones too low, so the real gap may be much wider than r²SCAN's, as it was by 1.5 to 2 eV in our tests of three dioxides.", "r²SCAN+rVV10 can choose the wrong magnetic order, or give one to a crystal that really has none."], "caution": "Some of these results are doubtful; see the notes after them.", "values": {"band_gap_eV": 3.04, "gap_type": "indirect", "valence_top_at": "Γ", "conduction_bottom_at": "M", "least_direct_gap_eV": 3.08, "least_direct_gap_at": "A", "band_gap_with_spin_orbit_eV": null}, "structure": {"cell": {"a": 7.203, "c": 9.03}, "sites": [["Rb", "1a", 0, 0, 0], ["Rb", "2d", "1/3", "2/3", 0.2897], ["Li", "2d", "1/3", "2/3", 0.8845], ["Np", "1b", 0, 0, 0.5], ["Cl", "3e", 0.5, 0, 0], ["Cl", "6i", 0.1695, 0.8305, 0.6662]], "relaxed_in": "r²SCAN+rVV10", "starting_structure": "a calculated one from the Alexandria database"}, "ground_state": {"method": "r²SCAN+rVV10", "program": "dft", "energy_above_hull_meV_per_atom": 19, "band_gap_eV": 1.72, "band_gap_with_spin_orbit_eV": 1.61, "magnetic_order": "ferromagnetic", "kind_of_order_is_decided_in_this_method": false}, "notes_on_the_results": {"notes": ["Both edges belong to the majority spin.", "HSE06's state is the lower of two that were found with the d or f orbitals filled differently, by 72 meV per atom.", "HSE06 with spin–orbit coupling isn't set up here for magnets. The change that the coupling makes in r²SCAN+rVV10 would leave a gap of 2.93 eV, but what it does to this partly filled shell there needn't hold in HSE06.", "The remaining notes are on the crystal's structure and ground state.", "The magnetic order is undecided, since the lowest states are too close to rank with confidence. The spins lie 7.2 Å or more apart and hardly couple, so they would be paramagnetic at all but the lowest temperatures.", "The gap depends on the order: in r²SCAN+rVV10 and on the same k-points, another state, with opposed spins and no net moment, has a gap that is 0.10 eV wider."]}, "run_times": {"this_property": ["HSE06 single point with band energies, 2 runs (15 atoms, 18 k-points, bands at 3 k-points, spin-polarised): 1.9 to 2.6 min each on 16 vCPUs.", "PBEsol+U single point, 7 runs (15 atoms, 9 k-points, spin-polarised): 11 s to 1.8 min each on 4 vCPUs (Intel Xeon), summing to 7.3 min.", "PBEsol+U search for the lowest filling of the orbitals (15 atoms, 9 k-points, spin-polarised, light settings): 3.3 min on 4 vCPUs (Intel Xeon).", "Together these used 1.9 vCPU-hours."]}}